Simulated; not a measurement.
{"formula": "Ca2RuZn2", "space_group": "Immm", "property": "Bader charges", "method": {"name": "r²SCAN, with Bader's analysis of the density", "program": "our DFT code", "known_error": "In our tests on over 100 crystals, our DFT code's and VASP's mean charges of an element differed by 0.01 e in the median, and by about 0.3 e at most, in perchlorates, where our DFT code's match a calculation with all the electrons."}, "notes": ["A Bader charge is not an oxidation state: in a salt it's usually smaller, and in an alloy it also counts how the atoms share the space.", "Our own script averages the atoms' charges, and gives any maximum of the density on a bond between two like atoms of a non-metal or metalloid to those atoms.", "Electrons between the atoms, as in an electride, count as an atom's unless the density has a maximum there."], "structure": {"cell": {"a": 4.175, "b": 5.704, "c": 9.051}, "sites": [["Ca", "4i", 0, 0, 0.3021], ["Ru", "2b", 0, 0.5, 0.5], ["Zn", "4g", 0, 0.2409, 0]], "relaxed_in": "r²SCAN", "starting_structure": "a calculated one from the Alexandria database"}, "values": {"mean_charges_e": {"Ca": 1.34, "Ru": -1.45, "Zn": -0.61}, "mean_basin_volumes_Å3": {"Ca": 15.0, "Ru": 32.1, "Zn": 22.8}}, "ground_state": {"method": "r²SCAN", "program": "our DFT code", "energy_above_hull_meV_per_atom": 69, "magnetic_order": "none"}, "run_times": {"this_property": ["Our DFT code, r²SCAN single point with Bader charges (5 atoms, 864 k-points): 17 s on 4 vCPUs (AMD EPYC)."]}}